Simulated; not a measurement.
{"formula": "V2Mo2Cr", "space_group": "Cmcm", "property": "electric field gradients and quadrupole couplings", "method": {"name": "r²SCAN", "program": "dft", "known_error": "In our tests on 74 crystals, none a known magnet or with a U, 83 quadrupole couplings lay typically 10% from the measured ones, but small ones can be far off, and in four salts with nearly degenerate d orbitals Fe's Mössbauer splittings were mostly 1.6 to 3 times too large."}, "notes": ["The gradients are for atoms at rest. Vzz is the tensor's principal value of largest size. A coupling is the size of eQVzz/h, for the isotope's tabulated quadrupole moment Q (Stone, IAEA, INDC(NDS)-0833, 2021). A site's number counts its element's sites in the structure's order.", "The gradients are those of the magnetic state, whose order, uneven filling of the orbitals or slight distortion can give a site a gradient or an asymmetry that the structure's symmetry forbids. Where it makes a site's atoms differ, the largest is given. An NQR line leaves out the hyperfine field of that order, which would split it.", "The remaining notes are on the crystal's structure and ground state.", "r²SCAN puts the magnetic metals Cr, Fe and Co too low in energy beside many of their compounds, so one that has been made can seem unstable, most of all where that element is among its competing phases.", "r²SCAN can give a metal moments that are too large, or that the real one lacks, and can choose the wrong order."], "caution": "Some of these results are doubtful; see the notes after them.", "structure": {"cell": {"a": 4.257, "b": 15.189, "c": 4.321}, "sites": [["V", "4c", 0, 0.0512, 0.25], ["V", "4c", 0, 0.2486, 0.25], ["Mo", "4c", 0, 0.4479, 0.25], ["Mo", "4c", 0, 0.6521, 0.25], ["Cr", "4c", 0, 0.8505, 0.25]], "relaxed_in": "r²SCAN", "starting_structure": "a calculated one from the Alexandria database"}, "values": {"sites": {"V1": {"Vzz_1e21_V_per_m2": -0.23, "asymmetry": 0.14, "Vzz_axis": "along a", "isotope": "51V", "quadrupole_coupling_size_MHz": 0.284, "highest_NQR_line_MHz": 0.061}, "V2": {"Vzz_1e21_V_per_m2": -0.17, "asymmetry": 0.08, "Vzz_axis": "along b", "isotope": "51V", "quadrupole_coupling_size_MHz": 0.209, "highest_NQR_line_MHz": 0.045}, "Mo1": {"Vzz_1e21_V_per_m2": -0.89, "asymmetry": 0.49, "isotope": "95Mo", "quadrupole_coupling_size_MHz": 0.476, "highest_NQR_line_MHz": 0.137}, "Mo2": {"Vzz_1e21_V_per_m2": 1.13, "asymmetry": 0.63, "isotope": "95Mo", "quadrupole_coupling_size_MHz": 0.601, "highest_NQR_line_MHz": 0.169}, "Cr": {"Vzz_1e21_V_per_m2": -0.27, "asymmetry": 0.01, "isotope": "53Cr", "quadrupole_coupling_size_MHz": 0.983, "highest_NQR_line_MHz": 0.492}}}, "ground_state": {"method": "r²SCAN", "program": "dft", "energy_above_hull_meV_per_atom": 66, "magnetic_order": "ferrimagnetic"}, "notes_on_the_results": {"notes": ["At V1, a coarser mesh of k-points changes the gradient by 12%.", "At V2, a coarser mesh of k-points changes the gradient by 9%.", "By Löwdin's projections, V1's d orbitals hold 3.90 electrons, and dxy + dx²−y² − (dxz + dyz)/2 − dz² is −0.01, with z along the axis of Vzz; V2's d orbitals hold 3.89 electrons, and dxy + dx²−y² − (dxz + dyz)/2 − dz² is −0.01, with z along the axis of Vzz. These counts move charge from anions to cations, so they compare only between sites with like neighbours, and to about 0.03 electron. A positive imbalance makes Vzz more positive, but uneven p orbitals, which aren't counted, often outweigh it.", "At Mo1, Mo2 and Cr, a coarser mesh of k-points may change the gradient by up to a quarter, or by 0.04 × 10²¹ V/m² where it is small."]}, "run_times": {"this_property": ["r²SCAN single point with electric field gradients, 2 runs (10 atoms, spin-polarised): 68 s (1,350 k-points) and 2.6 min (2,940 k-points) on 16 vCPUs (AMD EPYC).", "r²SCAN single point (10 atoms, 672 k-points, spin-polarised): 48 s on 16 vCPUs (AMD EPYC).", "Together these used 73 vCPU-minutes."]}}